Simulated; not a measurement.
{"formula": "CsGeAsTe3", "space_group": "P2_1/m", "property": "relaxed structure and formation energy", "method": {"name": "r²SCAN+rVV10", "program": "dft"}, "notes": ["A learned potential took the relaxation's first steps, and DFT finished it. No distortion of lower symmetry was looked for, except any that an order of spins or orbitals brings, so the crystal may be unstable against one.", "The values with spin–orbit coupling rest on a further run, with no atom moved. All the others leave it out.", "The hull is built from a list of measured and predicted phases of these elements, in the same method. Most of those were relaxed by a learned potential and then loosely by DFT, which in a few left the potential's cell as it was.", "A label such as Te1 counts that element's sites, in the structure's order.", "Our list of phases has no other structure of this formula, so none was compared.", "Without spin–orbit coupling, a narrow gap in r²SCAN+rVV10 of a compound of Sb, Te, Hg or Tl can be too wide as well as too narrow."], "structure": {"cell": {"a": 9.597, "b": 4.142, "c": 11.658, "beta": 113.77}, "sites": [["Cs", "2e", 0.0483, 0.25, 0.275], ["Ge", "2e", 0.432, 0.25, 0.5501], ["As", "2e", 0.5178, 0.25, 0.1496], ["Te", "2e", 0.3098, 0.25, 0.9059], ["Te", "2e", 0.6488, 0.25, 0.7845], ["Te", "2e", 0.7474, 0.25, 0.4195]], "relaxed_in": "r²SCAN+rVV10", "before_relaxation": {"source": "a calculated one from the Alexandria database", "space_group": "P2_1/m", "cell": {"a": 9.784, "b": 4.205, "c": 11.888, "beta": 113.91}, "sites": [["Cs", "2e", 0.0486, 0.25, 0.2788], ["Ge", "2e", 0.4372, 0.25, 0.555], ["As", "2e", 0.5155, 0.25, 0.1484], ["Te", "2e", 0.3136, 0.25, 0.9035], ["Te", "2e", 0.6516, 0.25, 0.7889], ["Te", "2e", 0.7398, 0.25, 0.4148]]}}, "values": {"formation_energy_eV_per_atom": -0.39, "energy_above_hull_meV_per_atom": 60, "cohesive_energy_eV_per_atom": 2.96, "band_gap_eV": 0.93, "gap_is_direct": false, "least_direct_gap_eV": 1.0, "density_g_per_cm3": 5.19, "volume_Å3_per_atom": 35.34, "magnetic_order": "none", "formation_energy_with_spin_orbit_eV_per_atom": -0.385, "band_gap_with_spin_orbit_eV": 0.86, "least_direct_gap_with_spin_orbit_eV": 0.96, "dimensions_of_bonding": 3, "is_polar": false, "nearest_neighbours_Å": {"Ge–Te": 2.69, "As–Te": 2.74, "Cs–Ge": 3.78}, "neighbours": {"Cs": "1 Ge at 3.78 Å, 7 Te at 3.83 to 3.90 Å and 2 Cs at 4.14 Å", "Ge": "3 Te (1 at 2.69 and 2 at 2.80 Å), 2 Ge at 2.93 Å and 1 Cs at 3.78 Å", "As": "6 Te at 2.74 to 3.03 Å", "Te1": "3 As (1 at 2.74 and 2 at 2.88 Å) and 2 Cs at 3.83 Å", "Te2": "1 Ge at 2.69 Å, 2 As at 2.90 Å and 2 Cs at 3.85 Å", "Te3": "2 Ge at 2.80 Å, 1 As at 3.03 Å and 3 Cs (1 at 3.89 and 2 at 3.90 Å)"}, "lowest_mixture_of_other_formulas": [{"formula": "CsGeTe3", "space_group": "Cc", "share_of_atoms": 0.833, "formation_energy_eV_per_atom": -0.54, "structure_is_by_analogy": true}, {"formula": "As", "share_of_atoms": 0.167}], "energy_above_that_mixture_meV_per_atom": 60}, "notes_on_the_results": {"notes": ["Through its 3 As, Te1 shares edges with 3 Te, and corners with 9 Te (Te–As–Te 89 to 180°). Through its 2 As, Te2 shares an edge with 1 Te, and corners with 8 Te (Te–As–Te 88 to 178°). Through its 1 As, Te3 shares corners with 5 Te (Te–As–Te 88 to 180°). That count leaves out Cs and Ge.", "The formation energy is relative to bcc Cs, diamond Ge, grey As and trigonal Te.", "No moments survive from a start with parallel spins.", "The band gap is indirect, from a point near k = (0, 0.06, 0) to a point near k = (0.07, 0, 0.15). At their nearest, the two edges' k-points lie 0.15 Å⁻¹ apart. The least direct gap lies at Γ. Here k is in the reciprocal axes of the conventional cell."], "on_the_method": {"known_error": "On compounds with a large volume per atom in our tests, it missed measured formation enthalpies by 0.06 eV per atom and volumes by 1.7% on average. Its competing phases and elements may have used any of our builds. Put on one zero, their energies agreed within 0.13 meV per atom in nine of ten, but about one magnetic run in fifty ended in another state."}}, "run_times": {"relaxation_and_ground_state": ["The learned potential PET-MAD, first guess at the structure, which DFT may not use (12 atoms): 10 s on 4 vCPUs (AMD EPYC).", "r²SCAN+rVV10 single point, 2 runs (12 atoms): 21 s (32 k-points) and 40 s (30 k-points, spin-polarised) on 4 vCPUs (Intel Xeon).", "r²SCAN+rVV10 relaxation, 3 runs (12 atoms): from 18 s (30 k-points, 10 steps) to 50 s (48 k-points, 9 steps) on 16 vCPUs (Intel Xeon), summing to 89 s.", "r²SCAN+rVV10 single point with band energies, 3 runs (12 atoms, 60 k-points): from 16 s (bands at 114 k-points) to 24 s (bands at 47 k-points) on 16 vCPUs (Intel Xeon), summing to 61 s.", "r²SCAN+rVV10+SOC single point with band energies (12 atoms, 32 k-points, bands at 15 k-points): 26 s on 16 vCPUs (Intel Xeon).", "Together these used 52 vCPU-minutes."]}}